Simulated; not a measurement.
{"formula": "La10Si8O3", "space_group": "P6/mmm", "property": "lattice thermal conductivity", "of": {"temperature_K": 300}, "method": {"name": "harmonic phonons by finite displacements in r²SCAN", "program": "Our DFT code for the forces and phonopy 4.13 for the interpolation, with our own scripts for the force constants and sums", "known_error": "In our tests of r²SCAN, 11 of 136 crystals with a measured structure had an imaginary mode, and in 7 crystals whose lowest mode was at 20i to 73i cm⁻¹, VASP's lay within 9 cm⁻¹ of it."}, "notes": ["The electrons are smeared by 0.15 eV, which weakens any anomaly that comes from the Fermi surface.", "In a metal an imaginary mode can depend on the functional: in our test on a compound without moments, one of about 70i cm⁻¹ in r²SCAN was a real 75 in PBEsol.", "The k-points can move a metal's low modes far: in our tests a denser mesh raised one by half in one metal, and made a large imaginary one real in another."], "caution": "Some of these results are doubtful; see the notes after them.", "structure": {"cell": {"a": 10.982, "c": 4.679}, "sites": [["La", "1a", 0, 0, 0], ["La", "3g", 0.5, 0, 0.5], ["La", "6l", 0.2097, 0.4194, 0], ["Si", "2d", "1/3", "2/3", 0.5], ["Si", "6k", 0.2172, 0, 0.5], ["O", "3f", 0.5, 0, 0]], "relaxed_in": "r²SCAN", "starting_structure": "a measured one from the Crystallography Open Database"}, "values": {"conductivity_W_per_m_K": null}, "ground_state": {"method": "r²SCAN", "program": "our DFT code", "energy_above_hull_meV_per_atom": 8, "magnetic_order": "none"}, "notes_on_the_results": {"notes": ["No conductivity was calculated, since the Boltzmann equation needs every phonon to be real.", "The imaginary modes weren't calculated again with more k-points, although too few can make one where the bands are steep.", "There are imaginary modes at 3 of the 4 wavevectors that were calculated. The lowest calculated mode is 80i cm⁻¹ at M. It has 69% of its kinetic energy on O and 28% on La, and moves the atoms mostly perpendicular to c. O moves furthest. So the crystal, as calculated, would distort at 0 K, unless zero-point motion prevents it. Heat can make such a structure stable, which harmonic phonons can't show."]}, "run_times": {"this_property": ["Our DFT code, r²SCAN single point (21 atoms, 96 k-points): 39 s on 4 vCPUs (AMD EPYC).", "Our DFT code, r²SCAN single point, 37 runs: from 22 s (21 atoms, 96 k-points) to 96 s (42 atoms, 48 k-points) on 16 vCPUs, summing to 38 min.", "phonopy, phonon spectrum and thermal properties from given force constants (21 atoms): 2 s on 4 vCPUs (AMD EPYC).", "phonopy, phonon density of states from given force constants (21 atoms): 2 s on 4 vCPUs (AMD EPYC).", "Together these used 10 vCPU-hours."]}}